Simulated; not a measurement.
{"formula": "ScVAu4", "space_group": "P4/mmm", "property": "altermagnetism and spin splitting", "method": {"name": "r²SCAN", "program": "dft", "known_error": "Its classing of a given order agreed with a second analysis for all 137 antiferromagnets in our tests, so it is as sure as the calculated order and structure."}, "notes": ["In the calculated order, spins are opposed in half of the V–V pairs at 3.49 Å and in all at 4.93 Å. The real crystal's pattern can be another.", "The values leave out spin–orbit coupling.", "The remaining notes are on the crystal's structure and ground state.", "r²SCAN can give a metal moments that are too large, or that the real one lacks, and can choose the wrong order."], "caution": "The crystal's structure or ground state is in some doubt; see the notes after the results.", "structure": {"cell": {"a": 3.486, "c": 8.632}, "sites": [["Sc", "1a", 0, 0, 0], ["V", "1d", 0.5, 0.5, 0.5], ["Au", "2g", 0, 0, 0.3404], ["Au", "2h", 0.5, 0.5, 0.1685]], "relaxed_in": "r²SCAN", "starting_structure": "a calculated one from the Open Quantum Materials Database"}, "values": {"is_altermagnet": false, "largest_spin_moment_within_a_sphere_μB": 2.25}, "ground_state": {"method": "r²SCAN", "program": "dft", "energy_above_hull_meV_per_atom": 2, "magnetic_order": "antiferromagnetic"}, "notes_on_the_results": {"notes": ["It isn't an altermagnet, since a translation takes one spin's atoms to the other's, which makes the two spins' bands the same at every k-point. None of the orders that were searched is one.", "The remaining notes are on the crystal's structure and ground state.", "In its magnetic order, a distortion strains the crystal by up to 1.7%, which is averaged out in the structure that is given."]}}